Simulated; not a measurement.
{"formula": "BaCu4Ga4", "space_group": "I4/m", "property": "electric field gradients and quadrupole couplings", "method": {"name": "r²SCAN", "program": "dft", "known_error": "In our tests on 74 crystals, 83 quadrupole couplings of various elements lay typically 10% from the measured ones, and within 25% four times in five, though small ones can be far off."}, "notes": ["The gradients are for atoms at rest. Vzz is the tensor's principal value of largest size. A coupling is the size of eQVzz/h, for the isotope's tabulated quadrupole moment Q (Stone, IAEA, INDC(NDS)-0833, 2021)."], "caution": "Some of these results are doubtful; see the notes after them.", "structure": {"cell": {"a": 8.519, "c": 4.491}, "sites": [["Ba", "2a", 0, 0, 0], ["Cu", "8h", 0.2031, 0.3243, 0], ["Ga", "8h", 0.1196, 0.6019, 0]], "relaxed_in": "r²SCAN", "starting_structure": "a calculated one from the Alexandria database"}, "values": {"sites": {"Ba": {"Vzz_1e21_V_per_m2": 11.1, "asymmetry": 0.0, "isotope": "137Ba", "quadrupole_coupling_size_MHz": 63.6, "highest_NQR_line_MHz": 31.8}, "Cu": {"Vzz_1e21_V_per_m2": 4.1, "asymmetry": 0.05, "Vzz_axis": "at right angles to c", "isotope": "63Cu", "quadrupole_coupling_size_MHz": 21.8, "highest_NQR_line_MHz": 10.9}, "Ga": {"Vzz_1e21_V_per_m2": -4.25, "asymmetry": 0.37, "isotope": "69Ga", "quadrupole_coupling_size_MHz": 17.6, "highest_NQR_line_MHz": 8.98}}}, "ground_state": {"method": "r²SCAN", "program": "dft", "energy_above_hull_meV_per_atom": 79, "magnetic_order": "none"}, "notes_on_the_results": {"notes": ["Among the atoms of Cu, Vzz lies along 2 different directions.", "By Löwdin's projections, Cu's d orbitals hold 9.72 electrons, and dxy + dx²−y² − (dxz + dyz)/2 − dz² is −0.08, with z along the axis of Vzz. These counts move charge from anions to cations, so they compare only between sites with like neighbours, and to about 0.03 electron. A positive imbalance makes Vzz more positive, but uneven p orbitals, which aren't counted, often outweigh it.", "At Ba and Ga, a coarser mesh of k-points may change the gradient by up to a quarter, or by 0.04 × 10²¹ V/m² where it is small."]}, "run_times": {"this_property": ["r²SCAN single point with electric field gradients, 2 runs (9 atoms): 14 s (1,215 k-points) and 30 s (2,592 k-points) on 16 vCPUs.", "r²SCAN single point (9 atoms, 648 k-points): 35 s on 4 vCPUs (AMD EPYC).", "Together these used 14 vCPU-minutes."]}}